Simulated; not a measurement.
{"formula": "Ba6PdPt2Au", "space_group": "R3", "property": "plasma frequency and Fermi velocity", "method": {"name": "r²SCAN", "program": "The DFT code and BoltzTraP2 26.3.1", "known_error": "In our tests on 28 metals, its plasma frequencies missed the measured ones by 13% in the median and were mostly too high, most of all in the magnets Fe and FeSn, at 1.7 and 2.6 times the measured."}, "notes": ["BoltzTraP2 interpolated the bands from 825 irreducible k-points. The sums over the Fermi surface are at 300 K, without spin–orbit coupling. The plasma frequency is Drude's, unscreened. All electrons are taken to have one mean free path λ, which isn't calculated. Correlations that make electrons heavier are left out."], "values": {"plasma_frequency_eV": 2.08, "rms_fermi_velocity_1e5_m_per_s": 3.12, "resistivity_times_mean_free_path_1e-16_ohm_m2": 39.7, "lowest_plasma_frequency_eV": 1.98, "highest_plasma_frequency_eV": 2.28, "resistivity_times_mean_free_path_along_best_axis_1e-16_ohm_m2": 36.2, "resistivity_times_mean_free_path_along_worst_axis_1e-16_ohm_m2": 41.7}, "structure": {"cell": {"a": 7.908, "c": 22.407}, "sites": [["Ba", "9b", 0.0052, 0.3486, 0], ["Ba", "9b", 0.0114, 0.6474, 0.5026], ["Pd", "3a", 0, 0, 0.9258], ["Pt", "3a", 0, 0, 0.2488], ["Pt", "3a", 0, 0, 0.7465], ["Au", "3a", 0, 0, 0.4272]], "relaxed_in": "r²SCAN", "starting_structure": "a calculated one from the Alexandria database"}, "ground_state": {"method": "r²SCAN", "program": "dft", "energy_above_hull_meV_per_atom": 51, "magnetic_order": "none"}, "notes_on_the_results": {"notes": ["The plasma frequency is 1.98 eV in the ab plane and 2.28 along c, with a root mean square of 2.08. On their own k-mesh, these sums have 0.69 states per eV and atom at the Fermi level.", "The resistivity times λ is 41.7 × 10⁻¹⁶ Ω m² in the ab plane and 36.2 along c, with a harmonic mean of 39.7."]}, "run_times": {"this_property": ["r²SCAN single point with band energies, 7 runs (10 atoms, 5×5×5 k-mesh): from 18 s (bands at 40 k-points) to 57 s (bands at 825 k-points) on 16 vCPUs (AMD EPYC), summing to 4.4 min.", "BoltzTraP2, band interpolation and Boltzmann transport, 4 runs (10 atoms, 5 bands): from 3 s (40 irreducible k-points) to 9 s (825 irreducible k-points) on 4 vCPUs (Intel Xeon), summing to 19 s.", "Together these used 72 vCPU-minutes."]}}